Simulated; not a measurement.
{"formula": "Y6Pd2Zn", "space_group": "Immm", "property": "plasma frequency and Fermi velocity", "method": {"name": "r²SCAN", "program": "The DFT code and BoltzTraP2 26.3.1", "known_error": "In our tests on 28 metals, its plasma frequencies missed the measured ones by 13% in the median and were mostly too high, most of all in the magnets Fe and FeSn, at 1.7 and 2.6 times the measured."}, "notes": ["BoltzTraP2 interpolated the bands from 1530 irreducible k-points. The sums over the Fermi surface are at 300 K, without spin–orbit coupling. The plasma frequency is Drude's, unscreened. All electrons are taken to have one mean free path λ, which isn't calculated. Correlations that make electrons heavier are left out."], "structure": {"cell": {"a": 9.446, "b": 9.756, "c": 10.209}, "sites": [["Y", "8l", 0, 0.3101, 0.2391], ["Y", "8m", 0.2005, 0, 0.1699], ["Y", "8n", 0.2825, 0.3225, 0], ["Pd", "4g", 0, 0.1582, 0], ["Pd", "4i", 0, 0, 0.367], ["Zn", "2b", 0, 0.5, 0.5], ["Zn", "2d", 0.5, 0, 0.5]], "relaxed_in": "r²SCAN", "starting_structure": "a calculated one from the Alexandria database"}, "values": {"plasma_frequency_eV": 1.63, "rms_fermi_velocity_1e5_m_per_s": 1.58, "resistivity_times_mean_free_path_1e-16_ohm_m2": 32.3, "lowest_plasma_frequency_eV": 1.41, "highest_plasma_frequency_eV": 1.88, "resistivity_times_mean_free_path_along_best_axis_1e-16_ohm_m2": 26.8, "resistivity_times_mean_free_path_along_worst_axis_1e-16_ohm_m2": 39.9}, "ground_state": {"method": "r²SCAN", "program": "dft", "energy_above_hull_meV_per_atom": 17, "magnetic_order": "none"}, "notes_on_the_results": {"notes": ["The plasma frequency is 1.88 eV along a, 1.58 along c and 1.41 along b, with a root mean square of 1.63. On their own k-mesh, these sums have 1.07 states per eV and atom at the Fermi level.", "The resistivity times λ is 26.8 × 10⁻¹⁶ Ω m² along a, 32.8 along c and 39.9 along b, with a harmonic mean of 32.3."]}, "run_times": {"this_property": ["r²SCAN single point with band energies, 10 runs (18 atoms, 96 k-points): from 16 s (bands at 38 k-points) to 88 s (bands at 765 k-points) on 16 vCPUs (AMD EPYC), summing to 9.1 min.", "BoltzTraP2, band interpolation and Boltzmann transport, 5 runs (18 atoms, 10 bands): from 3 s (38 irreducible k-points) to 19 s (1,530 irreducible k-points) on 4 vCPUs (Intel Xeon), summing to 34 s.", "Together these used 2.5 vCPU-hours."]}}